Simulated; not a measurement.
{"formula": "Y2Ni4GeP3", "space_group": "P4mm", "property": "Bader charges", "method": {"name": "r²SCAN, with Bader's analysis of the density", "program": "our DFT code", "known_error": "In our tests on over 100 crystals, our DFT code's and VASP's mean charges of an element differed by 0.01 e in the median, and by about 0.3 e at most, in perchlorates, where our DFT code's match a calculation with all the electrons."}, "notes": ["Sites are numbered by element in the order of the structure's list, and are given only where an element's atoms differ by 0.05 e or more.", "A Bader charge is not an oxidation state: in a salt it's usually smaller, and in an alloy it also counts how the atoms share the space.", "Our own script averages the atoms' charges, and gives any maximum of the density on a bond between two like atoms of a non-metal or metalloid to those atoms.", "Electrons between the atoms, as in an electride, count as an atom's unless the density has a maximum there."], "structure": {"cell": {"a": 3.893, "c": 9.498}, "sites": [["Y", "1a", 0, 0, 0], ["Y", "1b", 0.5, 0.5, 0.4895], ["Ni", "2c", 0.5, 0, 0.2416], ["Ni", "2c", 0.5, 0, 0.7587], ["Ge", "1a", 0, 0, 0.6212], ["P", "1a", 0, 0, 0.3662], ["P", "1b", 0.5, 0.5, 0.1205], ["P", "1b", 0.5, 0.5, 0.8736]], "relaxed_in": "r²SCAN", "starting_structure": "a calculated one, made by putting other elements into a structure from the Materials Project or the Crystallography Open Database and relaxing it with the learned potential PET-OMat"}, "values": {"mean_charges_e": {"Y": 1.73, "Ni": -0.12, "Ge": -0.4, "P": -0.85}, "charges_of_unlike_sites_e": {"Ni1": -0.05, "Ni2": -0.19, "P1": -1.0, "P2": -0.82, "P3": -0.74}, "mean_basin_volumes_Å3": {"Y": 14.1, "Ni": 12.0, "Ge": 17.1, "P": 16.8}}, "ground_state": {"method": "r²SCAN", "program": "our DFT code", "energy_above_hull_meV_per_atom": 20, "magnetic_order": "none"}, "run_times": {"this_property": ["Our DFT code, r²SCAN single point with Bader charges (10 atoms, 600 k-points): 51 s on 4 vCPUs (AMD EPYC)."]}}